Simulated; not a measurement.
{"formula": "TlCaCo2Cl8", "space_group": "P-1", "property": "band gap", "method": {"name": "HSE06, without phonons or spin–orbit coupling, but for the values that name the coupling", "program": "dft", "known_error": "In our tests on 44 magnetic insulators of 3d metals, HSE06 missed the measured gap, mostly an edge of absorption, by 0.7 eV on average, and was usually too wide."}, "notes": ["Whether the gap is direct is judged in the zone of the magnetic cell, which is twice as large as the crystal's primitive cell and folds its bands.", "HSE06 can hold up moments and open a false gap in a compound that is really a metal, as many with one d electron or a mixed valence are.", "That is with the moments along c, and is only an estimate, since a magnet's band edges may be other states in the two methods.", "The remaining notes are on the crystal's structure and ground state.", "r²SCAN+U+rVV10 can choose the wrong magnetic order, or give one to a crystal that really has none."], "caution": "The crystal's structure or ground state is in some doubt; see the notes after the results.", "structure": {"cell": {"a": 6.291, "b": 6.373, "c": 9.525, "alpha": 71.59, "beta": 72.47, "gamma": 60.49}, "sites": [["Tl", "1a", 0, 0, 0], ["Ca", "1h", 0.5, 0.5, 0.5], ["Co", "2i", 0.2515, 0.2471, 0.2431], ["Cl", "2i", 0.1031, 0.7901, 0.6809], ["Cl", "2i", 0.2013, 0.5749, 0.3142], ["Cl", "2i", 0.3474, 0.303, 0.9965], ["Cl", "2i", 0.4321, 0.0998, 0.672]], "relaxed_in": "r²SCAN+U+rVV10 (U = 2.3 eV on Co)", "starting_structure": "a calculated one from the Alexandria database"}, "values": {"band_gap_eV": 0.31, "gap_type": "indirect, but nearly direct", "least_direct_gap_eV": 0.32, "band_gap_with_spin_orbit_eV": 0.31, "sizes_of_the_largest_moments_within_atomic_spheres_μB": {"Co": 2.73, "Cl": 0.2}}, "ground_state": {"method": "r²SCAN+U+rVV10", "program": "dft", "energy_above_hull_meV_per_atom": 129, "band_gap_eV": 0.12, "band_gap_with_spin_orbit_eV": 0.12, "magnetic_order": "antiferromagnetic", "kind_of_order_is_decided_in_this_method": false}, "notes_on_the_results": {"notes": ["Spin–orbit coupling doesn't change the gap in r²SCAN+U+rVV10 on this structure, and so is taken not to change HSE06's.", "The coupling changes the ground state's gap by at most a third, and on average narrows its direct gaps by under a third of the least one, so the bands are taken not to be inverted by it.", "The remaining notes are on the crystal's structure and ground state.", "The crystal's relaxation began in space group R-3 with 12 atoms in the primitive cell, and didn't keep that symmetry.", "The magnetic order is undecided, since the lowest states are too close to rank with confidence."]}, "run_times": {"this_property": ["HSE06 single point with band energies, 3 runs (24 atoms, 18 k-points, bands at 7 k-points, spin-polarised): 42 s to 2.4 min each on 32 vCPUs, summing to 4.6 min.", "PBEsol+U single point, 2 runs (24 atoms, 6 k-points, spin-polarised): 14 to 15 s each on 4 vCPUs (Intel Xeon).", "PBEsol+U search for the lowest filling of the orbitals (24 atoms, 6 k-points, spin-polarised, light settings): 2.2 min on 4 vCPUs (Intel Xeon).", "Together these used 2.6 vCPU-hours."]}}